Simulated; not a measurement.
{"material": "amorphous GeO₂", "defect": "N in place of O", "method": "These results are calculated by density functional theory, in the hybrid HSE06 unless a key names another functional. The film is modelled by 6 periodic cells, with no surface, which were chosen from 11 for a low energy and a wide gap. First the learned potential PET-MAD-S 1.6 quenched them from the melt at about 60 K/ps, with springs to keep hot anions from pairing. r²SCAN then aged each by keeping whichever of over 100 local disturbances lowered it, and r²SCAN+rVV10 relaxed it to zero stress. Plain r²SCAN then relaxed its atoms once more. Each site is a random O atom of a cell. The film only relaxes about the defect, and isn't melted or annealed with it, so an impurity that was there during growth may be bonded otherwise. Our plane-wave PAW DFT code relaxed each charge at fixed volume and spin, first in r²SCAN (500 eV) from distorted starts and from the neighbouring charges' structures, and then in HSE06 (450 eV) from the best of those, at the k-point (¼, ¼, ¼), with Γ too for the band edges. Spin–orbit coupling and zero-point motion are left out. Charged cells have Kumagai and Oba's correction, and vertical levels that of Gake et al., both in our own code, with the film's dielectric constants from perturbation theory in r²SCAN, at Γ in one to three of its cells.", "known_error": "In our tests, mostly on vacancies, H and main-group guests in oxides and nitrides, a site's thermodynamic level in HSE06 moved by 0.05 eV in VASP at the same structures (root mean square), by 0.2 in a cell four times as large, and by 0.2 with 60% more starts, which moved a mean of six sites by 0.1. Most hardly moved, and a few by 1 eV or more. Those starts moved HSE06's vertical levels by 0.4 eV, and formation energies in both HSE06 and r²SCAN by 0.2, apart from two sites in Si₃N₄. Where we compared them, HSE06's gaps of such cells lay from about 1.5 eV under measured ones (SiO₂ and AlN) to about 1 over (Nb₂O₅), so whether a level near an edge is in a real film's gap isn't settled.", "check_against_measurements": "In HSE06, eleven vertical levels in amorphous oxides were 0.9 eV from measured absorption, photoemission and detrapping energies (root mean square), which misses our bar of 0.6, though an absorption also has the attraction that these leave out. The error in a change was 1.2 eV, against 2.1 for predicting none. HSE06's thermodynamic levels in two silicate glasses failed against redox potentials in melts: under 80% of pairs were in order, and changes were worse than predicting none. A melt compensates each charge and these cells don't, and the errors follow the defect's charge, by about 1 eV for each unit.", "definitions": "A level is the Fermi level at which two relaxed charges are equal in energy, whatever barrier lies between them. A vertical level keeps the atoms of its first charge, and has no attraction between electron and hole. Each method's edges are its own highest filled and lowest empty levels of the same cell with nothing added. They can be tail states, and they and the film's own traps can lie on the miscoordinated atoms that a fast quench leaves. U is the level at which a charge gains an electron less that at which it loses one. It is given only at sites where every carrier is on or beside the defect, so its mean needn't be the difference of the mean levels. A carrier counts as spread if under about half of it lies in a sphere of 15 atoms' volume. So small a cell can't hold a shallow, hydrogen-like state. A state with no unpaired electron is spin-restricted. Each method has its own state of each charge, which is the lowest that it found, except that one with a spread carrier has to be 0.7 eV lower to count, and one with a carrier trapped elsewhere 0.5 eV. Charges that weren't tried can be lower, as the film itself can trap further carriers. A bond is any contact within 0.45 Å of the covalent radii's sum that no third atom bridges at over 80°. Formation energies have the Fermi level at the method's own valence edge, and exchange atoms with N₂ molecules and O₂ molecules. They leave out what the glass itself gained, where undoing the defect shows a gain. An atom's spin or share is that in its Voronoi cell.", "charges_tried": ["+1", "0", "−1"], "site": "6 of 6", "place_angstrom": [4.89, 1.72, 7.39], "bonds_of_the_O_that_was_there_in_r2scan": "Ge at 1.73, Ge at 1.75 Å", "the_host_cells_atoms_by_number_of_bonds_in_r2scan": {"Ge": {"4": 36}, "O": {"2": 72}}, "structure_before_relaxing_made_from_the_r2scan_host": {"lattice_angstrom": [[12.216, -0.336, -0.375], [-0.352, 12.298, 0.174], [-0.378, 0.186, 11.481]], "positions_angstrom": {"Ge1": [4.86, 0.44, 0.19], "Ge2": [6.83, 8.52, 10.1], "Ge3": [-0.54, 3.35, 10.43], "Ge4": [0.73, 9.36, 10.86], "Ge5": [4.32, 2.21, 8.97], "Ge6": [9.07, 8.0, 1.31], "Ge7": [1.39, 0.42, 5.83], "Ge8": [5.92, 10.61, 8.27], "Ge9": [1.84, 3.31, 5.37], "Ge10": [2.24, 6.26, 4.77], "Ge11": [1.4, 2.48, 8.1], "Ge12": [11.34, 9.26, 7.46], "Ge13": [0.03, 0.58, 3.05], "Ge14": [2.13, 7.08, 8.0], "Ge15": [7.05, 9.04, 5.98], "Ge16": [1.27, 8.75, 3.51], "Ge17": [6.58, 1.39, 7.22], "Ge18": [6.08, 2.75, 1.65], "Ge19": [10.29, 5.98, 3.48], "Ge20": [3.29, 4.46, 1.14], "Ge21": [4.14, 5.23, 9.86], "Ge22": [1.81, 9.72, 6.42], "Ge23": [4.03, 10.02, 10.54], "Ge24": [-0.35, 6.58, 10.3], "Ge25": [3.63, 7.49, 2.4], "Ge26": [1.88, 1.79, 1.03], "Ge27": [6.91, 4.95, 11.27], "Ge28": [7.38, 5.02, 2.96], "Ge29": [11.21, 3.07, 3.67], "Ge30": [9.01, 1.97, 5.55], "Ge31": [6.43, 7.96, 3.19], "Ge32": [9.42, 6.96, 6.29], "Ge33": [11.46, 10.01, 1.29], "Ge34": [9.22, 1.82, 8.48], "Ge35": [9.28, 11.52, 6.87], "Ge36": [8.71, 6.24, 9.04], "O37": [11.63, 1.87, 2.5], "O38": [2.03, 3.4, 1.7], "O39": [2.29, 3.55, 7.04], "O40": [2.88, 4.55, 10.86], "O41": [0.54, 10.41, 0.48], "O42": [0.18, 3.42, 8.85], "O43": [-0.02, 9.72, 9.33], "O44": [9.75, 2.62, 7.01], "O45": [10.88, 11.55, 1.84], "O46": [1.59, 0.6, 2.27], "O47": [3.52, 6.52, 8.88], "O48": [2.37, 8.69, 2.14], "O49": [0.56, 1.89, -0.12], "O50": [5.15, 1.23, 10.16], "O51": [9.58, 0.33, 5.34], "O52": [1.99, 6.26, 6.47], "O53": [7.41, 7.42, 8.84], "O54": [8.11, 7.6, -0.08], "O55": [2.33, 1.67, 4.97], "O56": [-0.35, 4.98, 11.04], "O57": [7.47, 2.04, 8.59], "O58": [10.27, 6.95, 2.03], "O59": [6.99, 3.31, 3.04], "O60": [6.51, 3.29, 11.62], "O61": [4.78, 3.91, 1.82], "O62": [9.41, 0.08, 8.22], "O63": [2.63, 1.84, 9.15], "O64": [5.15, 8.23, 2.01], "O65": [6.4, 11.95, 7.29], "O66": [8.73, 5.37, 3.98], "O67": [9.08, 5.65, 7.42], "O68": [2.01, 11.43, 6.69], "O69": [8.31, 10.18, 6.35], "O70": [6.22, 6.23, 3.46], "O71": [10.04, 9.28, 0.63], "O72": [10.02, 8.15, 7.45], "O73": [4.78, 3.89, 8.95], "O74": [5.81, 9.23, 7.19], "O75": [5.75, 1.04, 1.59], "O76": [2.24, 9.49, 4.76], "O77": [9.56, 2.81, 4.15], "O78": [-0.15, 12.2, 4.83], "O79": [3.34, 1.26, 0.28], "O80": [10.88, 10.87, 7.05], "O81": [10.2, 6.75, 9.81], "O82": [3.65, 7.04, 4.11], "O83": [11.3, 4.65, 2.97], "O84": [0.3, 7.75, 11.42], "O85": [0.6, 6.76, 8.8], "O86": [2.43, 4.57, 4.33], "O87": [7.99, 8.47, 2.6], "O88": [8.1, 4.91, 10.01], "O89": [4.17, 11.19, 11.86], "O90": [10.01, 2.49, 9.87], "O91": [5.13, 8.65, 10.6], "O92": [2.62, 8.74, 7.64], "O93": [0.89, 7.09, 3.99], "O94": [7.26, 2.0, 5.72], "O95": [0.08, 3.34, 5.4], "O96": [2.45, 9.33, 10.61], "O97": [4.36, 10.87, 9.03], "O98": [10.63, 6.73, 5.05], "O99": [-0.19, 9.58, 3.14], "O100": [7.88, 5.41, 1.32], "O101": [7.87, 7.52, 5.71], "O102": [6.14, 9.1, 4.48], "O103": [7.12, 10.16, 9.5], "O104": [0.17, 9.12, 6.52], "O105": [5.48, 5.87, 10.8], "O106": [0.64, 1.18, 7.22], "O107": [3.06, 6.14, 1.46], "N108": [4.89, 1.72, 7.39]}}, "gap_in_hse06_ev": 5.16, "gap_in_r2scan_ev": 3.88, "levels": [{"charges": "+1/0", "above_valence_edge_in_hse06_ev": 1.65, "below_conduction_edge_in_hse06_ev": 3.51, "above_valence_edge_in_r2scan_ev": 0.59}, {"charges": "0/−1", "above_valence_edge_in_hse06_ev": 3.37, "below_conduction_edge_in_hse06_ev": 1.79, "above_valence_edge_in_r2scan_ev": 2.47}], "vertical_levels": [{"from_charge": "0", "to_charge": "−1", "above_valence_edge_in_hse06_ev": 4.64, "below_conduction_edge_in_hse06_ev": 0.52}, {"from_charge": "−1", "to_charge": "0", "above_valence_edge_in_hse06_ev": 2.16, "below_conduction_edge_in_hse06_ev": 3.0}], "u_by_charge_in_hse06_ev": {"0": 1.73}, "states_in_hse06": [{"charge": "+1", "unpaired_electrons": 0, "carriers": "on or beside the defect", "lowest_of_the_charges_tried_at_fermi_levels": "below 1.65 eV", "formation_energy_in_hse06_ev": 2.98, "formation_energy_in_r2scan_ev": 3.94, "correction_included_in_hse06_ev": 0.3, "bonds_of_the_added_N": "O at 1.45, Ge at 1.79, Ge at 1.85 Å", "new_bonds_between_anions": ["O57–N108 at 1.45 Å"], "other_minima": [{"uncorrected_energy_over_this_in_hse06_ev": 0.27, "unpaired_electrons": 0}, {"uncorrected_energy_over_this_in_hse06_ev": 0.72, "unpaired_electrons": 2}], "unpaired_electrons_tried_in_either_method": [0, 2], "starts": {"HSE06": 3, "r²SCAN": 17}, "largest_force_ev_per_angstrom": 0.033, "relaxed_positions_of_atoms_that_moved_over_0.15_angstrom": {"Ge3": [-0.35, 3.21, 10.23], "Ge4": [0.74, 9.2, 11.07], "Ge5": [4.95, 2.24, 8.92], "Ge7": [1.71, 0.41, 5.69], "Ge8": [5.54, 10.38, 8.21], "Ge11": [1.93, 2.32, 7.98], "Ge12": [11.26, 9.42, 7.78], "Ge13": [0.3, 0.58, 2.94], "Ge15": [6.92, 8.95, 5.99], "Ge16": [1.08, 8.67, 3.54], "Ge17": [6.9, 0.77, 6.8], "Ge22": [1.7, 9.82, 6.49], "Ge23": [3.99, 9.95, 10.71], "Ge26": [1.96, 1.73, 0.83], "Ge29": [11.34, 3.0, 3.51], "Ge30": [9.22, 1.59, 5.19], "Ge34": [9.09, 2.18, 8.14], "Ge35": [9.14, 11.41, 6.94], "O37": [12.05, 1.91, 2.37], "O38": [2.18, 3.31, 1.55], "O39": [2.45, 3.58, 6.88], "O40": [2.89, 4.71, 10.81], "O41": [0.43, 10.27, 0.57], "O42": [0.87, 3.2, 9.01], "O43": [0.11, 9.53, 9.47], "O44": [9.57, 2.67, 6.55], "O46": [1.81, 0.51, 2.06], "O48": [2.21, 8.71, 2.21], "O50": [5.45, 1.23, 10.25], "O51": [10.1, 0.1, 5.48], "O55": [2.52, 1.73, 4.84], "O56": [-0.49, 4.84, 10.8], "O57": [7.48, 2.74, 8.55], "O61": [4.85, 4.11, 1.72], "O62": [8.52, 0.41, 7.71], "O63": [3.42, 1.55, 8.46], "O65": [5.51, 11.73, 7.08], "O66": [8.74, 5.19, 4.02], "O68": [2.39, 11.42, 6.42], "O69": [7.9, 10.39, 6.32], "O71": [9.88, 9.38, 0.77], "O74": [5.66, 8.96, 7.2], "O75": [5.48, 1.18, 1.6], "O76": [1.99, 9.25, 4.89], "O77": [9.73, 2.35, 3.76], "O78": [0.14, 12.21, 4.71], "O79": [3.29, 1.21, -0.17], "O80": [10.29, 10.86, 8.07], "O84": [0.32, 7.56, 11.47], "O87": [7.84, 8.48, 2.58], "O88": [8.18, 5.02, 10.14], "O90": [10.26, 2.31, 9.36], "O92": [2.34, 8.73, 7.68], "O93": [0.77, 6.98, 3.93], "O94": [7.52, 1.15, 5.22], "O96": [2.47, 9.18, 10.95], "O97": [4.08, 10.64, 9.1], "O99": [-0.37, 9.53, 3.22], "O100": [7.77, 5.52, 1.4], "O103": [6.91, 10.19, 9.33], "O104": [-0.02, 10.03, 6.72], "O106": [1.0, 1.09, 7.15], "O107": [2.91, 6.14, 1.51], "N108": [6.4, 2.2, 7.76]}}, {"charge": "0", "unpaired_electrons": 1, "carriers": "on or beside the defect", "lowest_of_the_charges_tried_at_fermi_levels": "above 1.65 eV and below 3.37 eV", "formation_energy_in_hse06_ev": 4.63, "formation_energy_in_r2scan_ev": 4.53, "bonds_of_the_added_N": "Ge at 1.82, Ge at 1.83 Å", "atoms_with_most_spin": [{"atom": "N108", "spin": 0.92}], "unpaired_electrons_tried_in_either_method": [1], "starts": {"HSE06": 1, "r²SCAN": 17}, "largest_force_ev_per_angstrom": 0.015, "relaxed_positions_of_atoms_that_moved_over_0.15_angstrom": {"O38": [2.19, 3.31, 1.64], "O61": [4.88, 3.97, 1.67], "O63": [2.56, 1.97, 9.27], "O79": [3.19, 0.86, 0.27], "O89": [4.34, 11.14, 11.87], "N108": [4.74, 1.67, 7.29]}}, {"charge": "−1", "unpaired_electrons": 0, "lowest_of_the_charges_tried_at_fermi_levels": "above 3.37 eV", "formation_energy_in_hse06_ev": 8.0, "formation_energy_in_r2scan_ev": 7.01, "correction_included_in_hse06_ev": 0.29, "bonds_of_the_added_N": "Ge at 1.74, Ge at 1.74 Å", "unpaired_electrons_tried_in_either_method": [0], "starts": {"HSE06": 2, "r²SCAN": 8}, "largest_force_ev_per_angstrom": 0.017, "relaxed_positions_of_atoms_that_moved_over_0.15_angstrom": {"Ge17": [6.41, 1.39, 7.18], "Ge20": [3.35, 4.49, 1.0], "Ge26": [1.89, 1.65, 0.95], "O38": [2.29, 3.24, 1.55], "O40": [2.87, 4.81, 10.75], "O47": [3.66, 6.53, 8.71], "O50": [5.07, 1.41, 10.29], "O60": [6.73, 3.24, 11.67], "O61": [4.94, 4.06, 1.52], "O63": [2.61, 2.15, 9.34], "O65": [6.55, 11.95, 7.31], "O75": [5.53, 1.13, 1.62], "O79": [3.09, 0.64, 0.22], "O80": [10.83, 10.91, 7.19], "O89": [4.41, 11.17, 11.84], "O106": [0.8, 1.15, 7.29], "N108": [4.68, 1.54, 7.3]}}]}